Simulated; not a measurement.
{"formula": "KAg2", "space_group": "P6_3/mmc", "property": "relaxed structure and formation energy", "method": {"name": "r²SCAN", "program": "dft", "known_error": "On alloys and other crystals with few anions or none in our tests, it missed measured formation enthalpies by 0.05 eV per atom and volumes by 1.5% on average. Its competing phases and elements may have used one too. Put on one zero, their energies agreed within 0.13 meV per atom in nine of ten, but about one magnetic run in fifty ended in another state."}, "notes": ["A learned potential took the relaxation's first steps, and DFT finished it. No distortion of lower symmetry was looked for, except any that an order of spins or orbitals brings, so the crystal may be unstable against one.", "The hull is built from a list of measured and predicted phases of these elements, in the same method. Most of those were relaxed by a learned potential and then loosely by DFT, which in a few left the potential's cell as it was.", "In our tests the cohesive energies of 22 transition metals missed by 0.4 eV per atom on average, and a compound carries its elements' errors in proportion.", "The states at the Fermi level are averaged over about 0.1 eV.", "A label such as Ag1 counts that element's sites, in the structure's order.", "The formation energy is relative to bcc K and fcc Ag."], "caution": "Some of these results are doubtful; see the notes after them.", "structure": {"cell": {"a": 5.81, "c": 9.889}, "sites": [["K", "4f", "1/3", "2/3", 0.0608], ["Ag", "2a", 0, 0, 0], ["Ag", "6h", 0.8351, 0.6702, 0.25]], "relaxed_in": "r²SCAN", "before_relaxation": {"source": "a calculated one from the Materials Project", "space_group": "P6_3/mmc", "cell": {"a": 5.837, "c": 9.792}, "sites": [["K", "4f", "1/3", "2/3", 0.0618], ["Ag", "2a", 0, 0, 0], ["Ag", "6h", 0.8343, 0.6686, 0.25]]}}, "values": {"formation_energy_eV_per_atom": 0.013, "energy_above_hull_meV_per_atom": 14, "cohesive_energy_eV_per_atom": 2.18, "band_gap_eV": 0.0, "states_at_fermi_level_per_eV_per_atom": 0.25, "unenhanced_sommerfeld_coefficient_mJ_per_K2_per_mol_of_atoms": 0.59, "density_g_per_cm3": 5.86, "volume_Å3_per_atom": 24.09, "magnetic_order": "none", "dimensions_of_bonding": 3, "is_polar": false, "nearest_neighbours_Å": {"Ag–Ag": 2.87, "K–Ag": 3.41}, "neighbours": {"K": "12 Ag (3 at 3.41, 6 at 3.46 and 3 at 3.51 Å) and 4 K (3 at 3.56 and 1 at 3.74 Å)", "Ag1": "6 Ag at 2.98 Å and 6 K at 3.41 Å [icosahedron]", "Ag2": "6 Ag (2 at 2.87, 2 at 2.93 and 2 at 2.98 Å) and 6 K (4 at 3.46 and 2 at 3.51 Å) [icosahedron]"}, "lowest_mixture_of_other_formulas": [{"formula": "KAg5", "space_group": "P6/mmm", "share_of_atoms": 0.8, "formation_energy_eV_per_atom": -0.001, "structure_is_by_analogy": true}, {"formula": "K", "share_of_atoms": 0.2}], "energy_above_that_mixture_meV_per_atom": 14}, "notes_on_the_results": {"notes": ["Learned potentials relaxed some other structures of this formula and put them higher, and DFT didn't calculate them, so one may still be lower. The nearest is in space group Fd-3m, and is estimated to lie about 5 meV per atom higher.", "The relaxed crystal is itself among the listed phases, one from the Materials Project, and the Materials Project or the COD lists a sample in its space group.", "No lower state came from starting with parallel spins.", "Its electrons could fill whole bands, but these overlap the next by at least 1.74 eV."]}, "run_times": {"relaxation_and_ground_state": ["r²SCAN single point, 5 runs (12 atoms): from 13 s (144 k-points, light settings) to 22 s (405 k-points) on 4 vCPUs (AMD EPYC), summing to 81 s.", "r²SCAN relaxation (12 atoms, 196 k-points, 5 steps): 11 s on 16 vCPUs (AMD EPYC).", "r²SCAN single point with band energies (12 atoms, 196 k-points, bands at 90 k-points): 9 s on 16 vCPUs (AMD EPYC).", "Together these used 11 vCPU-minutes."]}}